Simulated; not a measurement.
{"formula": "C15H21NO3", "space_group": "P2_1", "property": "band gap", "method": {"name": "HSE06, without phonons or spin–orbit coupling, but for the values that name the coupling", "program": "dft", "known_error": "In our tests on crystals of molecules or rare-gas atoms, HSE06's gap was 2 to 4.6 eV narrower than our G₀W₀'s and 3.8 narrower than one measured band gap, though 0.3 above one edge of absorption."}, "notes": ["Coordinates of k are in the reciprocal axes of the conventional cell."], "values": {"band_gap_eV": 4.24, "gap_type": "direct", "valence_top_at": "zone-boundary point k = (0.5, 0, 0)", "conduction_bottom_at": "zone-boundary point k = (0.5, 0, 0)", "least_direct_gap_eV": 4.24, "band_gap_with_spin_orbit_eV": 4.24}, "structure": {"cell": {"a": 9.224, "b": 4.889, "c": 14.245, "beta": 95.91}, "sites": [["C", "2a", 0.0035, 0, 0.0915], ["C", "2a", 0.0168, 0.778, 0.2341], ["C", "2a", 0.027, 0.4317, 0.3644], ["C", "2a", 0.0996, 0.5808, 0.2997], ["C", "2a", 0.1035, 0.2505, 0.4262], ["C", "2a", 0.1462, 0.2175, 0.7757], ["C", "2a", 0.1609, 0.4713, 0.9184], ["C", "2a", 0.1893, 0.1848, 0.6761], ["C", "2a", 0.2491, 0.5489, 0.3], ["C", "2a", 0.2531, 0.217, 0.4255], ["C", "2a", 0.3264, 0.3696, 0.3625], ["C", "2a", 0.3787, 0.4132, 0.8427], ["C", "2a", 0.3783, 0.1453, 0.1263], ["C", "2a", 0.4482, 0.6483, 0.591], ["C", "2a", 0.4573, 0.6805, 0.8681], ["H", "2a", 0.0371, 0.1948, 0.1258], ["H", "2a", 0.0307, 0.9856, 0.264], ["H", "2a", 0.0423, -0.006, 0.0217], ["H", "2a", 0.0449, 0.1331, 0.4746], ["H", "2a", 0.1579, 0.368, 0.6343], ["H", "2a", 0.1652, 0.0199, 0.813], ["H", "2a", 0.1915, 0.291, 0.9627], ["H", "2a", 0.2085, 0.6506, 0.9558], ["H", "2a", 0.3053, 0.1476, 0.6742], ["H", "2a", 0.3065, 0.6613, 0.2497], ["H", "2a", 0.3093, 0.0729, 0.4741], ["H", "2a", 0.3214, 0.3366, 0.1078], ["H", "2a", 0.3353, 0.6693, 0.6057], ["H", "2a", 0.3396, -0.0086, 0.0739], ["H", "2a", 0.3445, 0.0795, 0.194], ["H", "2a", 0.4094, 0.2587, 0.8979], ["H", "2a", 0.4182, 0.3367, 0.7779], ["H", "2a", 0.4217, 0.8316, 0.8141], ["H", "2a", 0.4271, 0.7593, 0.9354], ["H", "2a", 0.4545, 0.6693, 0.515], ["H", "2a", 0.4903, 0.4466, 0.6138], ["O", "2a", 0.0717, 0.7791, 0.1445], ["O", "2a", 0.1202, 0.9495, 0.6315], ["O", "2a", 0.4736, 0.3595, 0.3573], ["N", "2a", 0.2202, 0.4446, 0.8274]], "relaxed_in": "r²SCAN+rVV10", "starting_structure": "a measured one from the Crystallography Open Database"}, "ground_state": {"method": "r²SCAN+rVV10", "program": "dft", "energy_above_hull_meV_per_atom": 184, "band_gap_eV": 3.38, "magnetic_order": "none"}, "notes_on_the_results": {"notes": ["The valence bands are as high at the zone-boundary point k = (0.5, 0, −0.5), to within 0.01 eV.", "Spin–orbit coupling doesn't change the gap in r²SCAN on this structure, and so is taken not to change HSE06's."]}, "run_times": {"this_property": ["HSE06 single point with band energies (80 atoms, 8 k-points, bands at 4 k-points): 36 s on 16 vCPUs (AMD EPYC).", "r²SCAN single point, 2 runs (80 atoms): 11 s (16 k-points) and 24 s (60 k-points) on 16 vCPUs (AMD EPYC).", "r²SCAN single point with band energies, 2 runs (80 atoms, 16 k-points): 20 s (bands at 30 k-points) and 36 s (bands at 63 k-points) on 16 vCPUs (AMD EPYC).", "r²SCAN+SOC single point with band energies (80 atoms, 16 k-points, with a search for the band edges over many further k-points): 2.8 min on 16 vCPUs (AMD EPYC).", "Together these used 78 vCPU-minutes.", "Of these, the runs added for a study of the band edges with spin–orbit coupling (methods run: r²SCAN, r²SCAN+SOC) used 69 vCPU-minutes.", "A calculation may also rest on runs that weren't added for it."]}}